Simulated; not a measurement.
{"formula": "LaMgNiAl", "space_group": "Amm2", "property": "relaxed structure and formation energy", "method": {"name": "r²SCAN", "program": "dft", "known_error": "On alloys and other crystals with few anions or none in our tests, it missed measured formation enthalpies by 0.05 eV per atom and volumes by 1.5% on average. Its competing phases and elements may have used any of our builds. Put on one zero, their energies agreed within 0.13 meV per atom in nine of ten, but about one magnetic run in fifty ended in another state."}, "notes": ["A learned potential took the relaxation's first steps, and DFT finished it. No distortion of lower symmetry was looked for, except any that an order of spins or orbitals brings, so the crystal may be unstable against one.", "The hull is built from a list of measured and predicted phases of these elements, in the same method. Most of those were relaxed by a learned potential and then loosely by DFT, which in a few left the potential's cell as it was.", "In our tests the cohesive energies of 22 transition metals missed by 0.4 eV per atom on average, and a compound carries its elements' errors in proportion.", "The states at the Fermi level are averaged over about 0.1 eV.", "A label such as La1 counts that element's sites, in the structure's order.", "Our list of phases has no other structure of this formula, so none was compared."], "values": {"formation_energy_eV_per_atom": -0.396, "energy_above_hull_meV_per_atom": 34, "cohesive_energy_eV_per_atom": 3.87, "band_gap_eV": 0.0, "states_at_fermi_level_per_eV_per_atom": 0.43, "unenhanced_sommerfeld_coefficient_mJ_per_K2_per_mol_of_atoms": 1.02, "density_g_per_cm3": 5.05, "volume_Å3_per_atom": 20.46, "magnetic_order": "none", "dimensions_of_bonding": 3, "is_polar": true, "nearest_neighbours_Å": {"La–Ni": 2.52, "Ni–Al": 2.57, "Mg–Ni": 2.65}, "neighbours": {"La1": "3 Ni (1 at 2.87 and 2 at 3.05 Å), 6 Mg (2 at 3.19 and 4 at 3.43 Å), 4 Al at 3.35 Å and 2 La at 3.91 Å", "La2": "3 Ni (1 at 2.52 and 2 at 3.30 Å), 6 Al (2 at 3.23 and 4 at 3.35 Å), 4 Mg at 3.33 Å and 2 La at 3.91 Å", "Mg": "3 Ni (1 at 2.65 and 2 at 2.73 Å), 3 Al (2 at 2.93 and 1 at 3.32 Å), 1 Mg at 3.00 Å and 5 La (1 at 3.19, 2 at 3.33 and 2 at 3.43 Å)", "Ni1": "2 Al at 2.57 Å, 4 Mg at 2.73 Å and 3 La (1 at 2.87 and 2 at 3.05 Å)", "Ni2": "3 La (1 at 2.52 and 2 at 3.30 Å), 4 Al at 2.64 Å and 2 Mg at 2.65 Å", "Al": "3 Ni (1 at 2.57 and 2 at 2.64 Å), 1 Al at 2.88 Å, 3 Mg (2 at 2.93 and 1 at 3.32 Å) and 5 La (1 at 3.23 and 4 at 3.35 Å)"}, "lowest_mixture_of_other_formulas": [{"formula": "LaMg3", "space_group": "Fm-3m", "share_of_atoms": 0.333, "formation_energy_eV_per_atom": -0.152, "structure_is_from": "the Materials Project"}, {"formula": "LaNiAl", "space_group": "C2/m", "share_of_atoms": 0.25, "formation_energy_eV_per_atom": -0.532, "structure_is_from": "OQMD"}, {"formula": "LaNi2Al3", "space_group": "Cmcm", "share_of_atoms": 0.25, "formation_energy_eV_per_atom": -0.654, "structure_is_from": "the Materials Project"}, {"formula": "LaNi2Al", "space_group": "R-3m", "share_of_atoms": 0.167, "formation_energy_eV_per_atom": -0.5, "structure_is_from": "Alexandria"}], "energy_above_that_mixture_meV_per_atom": 34}, "structure": {"cell": {"a": 7.527, "b": 4.347, "c": 10.005}, "sites": [["La", "2a", 0, 0, 0], ["La", "2b", 0.5, 0, 0.1074], ["Mg", "4c", 0.1992, 0, 0.7182], ["Ni", "2a", 0, 0, 0.2866], ["Ni", "2b", 0.5, 0, 0.8561], ["Al", "4c", 0.3089, 0, 0.3965]], "relaxed_in": "r²SCAN", "before_relaxation": {"source": "a calculated one from the Open Quantum Materials Database", "space_group": "Amm2", "cell": {"a": 7.634, "b": 4.303, "c": 10.013}, "sites": [["La", "2a", 0, 0, 0], ["La", "2b", 0.5, 0, 0.1123], ["Mg", "4c", 0.1984, 0, 0.7165], ["Ni", "2a", 0, 0, 0.2918], ["Ni", "2b", 0.5, 0, 0.8522], ["Al", "4c", 0.3091, 0, 0.4008]]}}, "notes_on_the_results": {"notes": ["The formation energy is relative to double hcp La, hcp Mg, ferromagnetic fcc Ni and fcc Al.", "No lower state came from starting with parallel or opposed spins."]}, "run_times": {"relaxation_and_ground_state": ["The learned potential PET-OMat, first guess at the structure, which DFT may not use (8 atoms): 6 s on 4 vCPUs (AMD EPYC).", "r²SCAN single point, 8 runs (8 atoms): from 11 s (256 k-points, light settings) to 44 s (240 k-points, spin-polarised, light settings) on 4 vCPUs, summing to 3.1 min.", "r²SCAN single point, 4 runs (16 atoms, spin-polarised, light settings): from 15 s (120 k-points) to 23 s (128 k-points) on 16 vCPUs (AMD EPYC), summing to 76 s.", "r²SCAN relaxation (8 atoms, 240 k-points, 6 steps): 13 s on 16 vCPUs (AMD EPYC).", "r²SCAN single point with band energies (8 atoms, 288 k-points, bands at 244 k-points): 22 s on 16 vCPUs (AMD EPYC).", "Together these used 42 vCPU-minutes."]}}